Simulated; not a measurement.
{"formula": "MnZrSe3", "space_group": "P2_1/m", "property": "orbital make-up of the electronic states", "method": {"name": "r²SCAN+rVV10, with Löwdin's projections of the states", "program": "our DFT code", "known_error": "In our tests on 61 crystals, our DFT code and VASP agreed within 0.05 eV on a centre and 1 point on a share nine times in ten, but another choice of orbitals often changes a share by 10 to 60% of itself, and typically moves a centre by 0.1 eV, or by 0.3 for an early metal's d and 0.7 for a metal's p."}, "notes": ["Our DFT code projects the states on free atoms' orbitals, made orthogonal by Löwdin's method, and our own script averages over energy, so counts and shares are approximate.", "A shell's centre is the mean energy of the middle 80% of its filled states, over all its element's atoms, and its marks are the means around their 10% and 90% points. Its count includes its share of the bonds, so a formally empty shell has one too.", "Energies are from the valence-band top, and states are counted down to −12 eV, or −17 for Zr 4d and Se 4p. A shell may have gaps between its marks, so its centre is a mean and needn't be a level. Weight in a distant band can pull a mark far out, and the centre too.", "The shares of the highest filled and the lowest empty state are means over any states that are degenerate with them. Those within 0.3 eV can differ, since a flatter band nearby can outweigh that state.", "The rest of the states lies in shells that aren't named, such as most elements' outer s, or in no orbital, as between the atoms. Most metals' empty p shells aren't projected on, so their neighbours' counts and shares take in part of that weight.", "These states are calculated without spin–orbit coupling, which would split Se 4p.", "The remaining notes are on the crystal's structure and ground state.", "A non-collinear magnetic order, of which none was calculated, may be lower.", "Without a U, the gap in r²SCAN+rVV10 of a compound with moments on an open d shell can be several times too narrow.", "r²SCAN+rVV10 can choose the wrong magnetic order, or give one to a crystal that really has none."], "caution": "The crystal's structure or ground state is in some doubt; see the notes after the results.", "structure": {"cell": {"a": 6.672, "b": 3.812, "c": 9.355, "beta": 101.24}, "sites": [["Mn", "2e", 0.2052, 0.25, 0.4767], ["Zr", "2e", 0.358, 0.25, 0.8348], ["Se", "2e", -0.0184, 0.25, 0.6782], ["Se", "2e", 0.5347, 0.25, 0.3462], ["Se", "2e", 0.7429, 0.25, -0.007]], "relaxed_in": "r²SCAN+rVV10", "starting_structure": "a calculated one from the Alexandria database"}, "values": {"filled_shells": {"Mn 3d": {"electrons_per_atom": 5.3, "centre_eV": -3.07, "lower_mark_eV": -4.3, "upper_mark_eV": -1.2}, "Zr 4d": {"electrons_per_atom": 2.7, "centre_eV": null, "lower_mark_eV": null, "upper_mark_eV": -1.3}, "Se 4p": {"electrons_per_atom": 4.7, "centre_eV": -2.97, "lower_mark_eV": -4.8, "upper_mark_eV": -1.0}}, "shares_within_0.3_eV_of_the_valence_band_top_percent": {"Se 4p": 64, "Mn 3d": 23, "Zr 4d": 9, "the rest": 3}, "shares_within_0.3_eV_of_the_conduction_band_bottom_percent": {"Zr 4d": 69, "Se 4p": 18, "Mn 3d": 6, "the rest": 8}, "shares_of_the_highest_filled_state_percent": {"Se 4p": 67, "Mn 3d": 24, "Zr 4d": 6, "the rest": 3}, "shares_of_the_lowest_empty_state_percent": {"Zr 4d": 66, "Se 4p": 15, "Mn 3d": 9, "the rest": 10}}, "ground_state": {"method": "r²SCAN+rVV10", "program": "our DFT code", "energy_above_hull_meV_per_atom": 39, "magnetic_order": "antiferromagnetic"}, "notes_on_the_results": {"notes": ["Part of Zr 4d lies far down, among the s bands, which pull its lower mark down to −9.4 eV, and can pull its centre too, which comes out at −3.45 eV, so neither is given as a value.", "The remaining notes are on the crystal's structure and ground state.", "The crystal's relaxation moved far from the starting structure."]}, "run_times": {"this_property": ["Our DFT code, r²SCAN+rVV10 single point with density of states (10 atoms, 160 k-points, 810-point k-mesh for the density of states, spin-polarised): 2.2 min on 16 vCPUs (AMD EPYC)."]}}